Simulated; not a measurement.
{"formula": "CeNpO2Te", "space_group": "I4mm", "property": "band gap", "method": {"name": "HSE06, without phonons or spin–orbit coupling", "program": "dft", "known_error": "We have no test on such magnets, and in our tests on four magnetic dioxides of actinides HSE06 missed the measured gap by 0.3 eV on average."}, "notes": ["Whether the gap is direct is judged in the zone of the magnetic cell, which is twice as large as the crystal's primitive cell and folds its bands.", "Spin–orbit coupling, which is left out, splits a partly filled f shell, and may change this gap markedly.", "The remaining notes are on the crystal's structure and ground state.", "r²SCAN leaves the 4f electron of trivalent Ce at the Fermi level, which can make an insulator a metal. A partly filled 4f shell has several states in r²SCAN, and a calculation can end in one that is up to 0.1 eV per atom above the lowest.", "A partly filled 5f shell has several states in r²SCAN, and a calculation can end in one that is up to 0.1 eV per atom above the lowest, with another gap and another ranking of the magnetic orders.", "The ground state's moments on neptunium are the spins alone, without the orbital moments that spin–orbit coupling brings. The real moments on neptunium, and their order, may be quite different, or they may vanish.", "r²SCAN puts the filled 5f levels of neptunium too high and the empty ones too low, so the real gap may be much wider than r²SCAN's, as it was by 1.5 to 2 eV in our tests of three dioxides.", "r²SCAN can choose the wrong magnetic order, or give one to a crystal that really has none."], "caution": "Some of these results are doubtful; see the notes after them.", "values": {"band_gap_eV": 2.29, "gap_type": "indirect", "least_direct_gap_eV": 2.37, "band_gap_with_spin_orbit_eV": null}, "structure": {"cell": {"a": 4.047, "c": 12.951}, "sites": [["Ce", "2a", 0, 0, 0], ["Np", "2a", 0, 0, 0.3142], ["O", "4b", 0, 0.5, 0.406], ["Te", "2a", 0, 0, 0.6579]], "relaxed_in": "r²SCAN", "starting_structure": "a calculated one from the Alexandria database"}, "ground_state": {"method": "r²SCAN", "program": "dft", "energy_above_hull_meV_per_atom": 1, "band_gap_eV": 0.63, "band_gap_with_spin_orbit_eV": 0.57, "magnetic_order": "antiferromagnetic"}, "notes_on_the_results": {"notes": ["HSE06's state is the lower of two that were found with the d or f orbitals filled differently, by 4 meV per atom.", "HSE06 with spin–orbit coupling isn't set up here for magnets. The change that the coupling makes in r²SCAN would leave a gap of 2.22 eV, but what it does to this partly filled shell there needn't hold in HSE06.", "The remaining notes are on the crystal's structure and ground state.", "In its magnetic order, a distortion strains the crystal by up to 0.8% and shifts atoms by up to 0.04 Å, which is averaged out in the structure that is given."]}, "run_times": {"this_property": ["HSE06 single point with band energies, 2 runs (10 atoms, 36 k-points, bands at 4 k-points, spin-polarised): 5.2 to 29 min each on 16 vCPUs (AMD EPYC).", "PBEsol+U single point, 2 runs (10 atoms, 16 k-points, spin-polarised): 14 s to 1.9 min each on 4 vCPUs (Intel Xeon).", "PBEsol+U search for the lowest filling of the orbitals (10 atoms, 16 k-points, spin-polarised, light settings): 3.6 min on 4 vCPUs (Intel Xeon).", "Together these used 9.5 vCPU-hours."]}}